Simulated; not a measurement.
{"formula": "WPd2Ag", "space_group": "P4/mmm", "property": "optical response and colour of a metal", "method": {"name": "r²SCAN", "program": "dft", "known_error": "In our tests on 21 metals, its reflectance near 633 nm missed the measured one by 4 percentage points in the median, but by 19 to 28 in copper, TiN and AuAl₂, and in an earlier test by 38 in VN."}, "notes": ["The spectrum is that of independent particles, without local fields or spin–orbit coupling. The free electrons' damping isn't calculated, but taken as 0.1 eV. The transitions between bands are smeared by 0.1 eV, and their lifetimes, which would smooth peaks and dips, are left out.", "A reflectance is a flat surface's at normal incidence, and the colour is that of its mirror reflection in daylight. They and ε are means over polarisations. The film is free-standing and has that mean ε, and the sunlight is AM1.5G. The sphere is far smaller than the wavelength, and a value for a range is a mean over photon energy. The dip is the lowest clear local minimum from 390 to 750 nm, and its place is only rough.", "r²SCAN puts the filled d bands of Ag too high, so any transitions from them begin too low, in a true metal by some tenths of an eV.", "The lowest plasmon is taken as the first energy at which ε₁ rises through zero with an ε₂ under 2, or under 5 if that zero is sharp. The strongest peak of energy loss can lie far higher. Over 8 eV ε₁ often grazes zero, so the plasmon can be many eV wide, and another zero could have counted. Its energy hasn't been tested against measurement."], "structure": {"cell": {"a": 2.789, "c": 7.991}, "sites": [["W", "1a", 0, 0, 0], ["Pd", "2h", 0.5, 0.5, 0.2367], ["Ag", "1b", 0, 0, 0.5]], "relaxed_in": "r²SCAN", "starting_structure": "a calculated one from the Alexandria database"}, "values": {"unscreened_plasma_energy_of_free_electrons_eV": 6.12, "least_unscreened_plasma_energy_over_polarisations_eV": 5.31, "polarisation_of_plasmon_and_onset": "across c", "lowest_plasmon_eV": 23.21, "interband_onset_eV": null, "reflectance_percent": {"450 nm": 53, "550 nm": 54, "633 nm": 61, "650 nm": 62}, "permittivity_at_633_nm": {"ε1": -6.0, "ε2": 20}, "dip_in_reflectance": {"wavelength_nm": 480, "reflectance_percent": 52}, "interband_ε2": {"0.5 eV": 79, "0.75 eV": 47, "1 eV": 36, "1.25 eV": 28, "1.5 eV": 25, "2 eV": 19, "3 eV": 20, "5 eV": 8.4}, "plasmonic_quality_−ε1/ε2_at_633_nm": 0.3, "colour_CIELAB": {"L*": 79, "a*": 5, "b*": 2, "C*": 5}, "sunlight_absorbed_by_an_opaque_piece_percent": 35, "daylight_through_a_10_nm_film_percent": 24, "width_of_hyperbolic_range_eV": 0.0, "absorption_of_a_small_sphere_in_water_um2_per_um3": {"400 to 700 nm": 13, "700 to 1350 nm": 4.5}, "mean_interband_ε2_from_800_to_2500_nm": 40}, "ground_state": {"method": "r²SCAN", "program": "dft", "energy_above_hull_meV_per_atom": 59, "magnetic_order": "none"}, "notes_on_the_results": {"notes": ["The free electrons' plasma energy is 6.12 eV (6.5 across c and 5.3 along c). The plasmon is given for light polarised across c, where the crystal conducts best. That polarisation's ε₁ first rises through zero at 9.94 eV, but with an ε₂ of 2.1 that is too damped to count as a plasmon. With such a loss a zero counts only if its width is under a fifth of its energy, and this one's width is 5.08 eV. The lowest zero that is sharp, or has little loss, is the plasmon at 23.21 eV.", "For light polarised across c, the ε₂ of the transitions between bands is already over 1 at 0.3 eV, the lowest energy that is looked at, so no onset is given. A clear window, in which it stays under 1 just above the plasmon, is looked for only where the plasmon lies under 5 eV.", "At 633 nm, depending on the polarisation, it reflects 59% across c and 65% along c, a contrast of 6 points.", "The absorption of a small sphere of it in water has no strong, clear peak between 0.5 and 5 eV, but rises to 65 μm² per μm³ by 5 eV. The sphere's plasmon needs ε₁ near −3.5 and a small ε₂.", "From 3.26 eV to 3.98 eV, ε₁ is negative for one polarisation and positive for another, and that is the widest of several such stretches. But to count as hyperbolic it has to be larger in size than ε₂ in both, and no such range is 0.05 eV wide. Within that stretch it comes nearest at 3.76 eV, where ε is −8.5 + 11i across c and 1.7 + 14i along c."]}, "run_times": {"this_property": ["r²SCAN single point with independent-particle optics (4 atoms, 968 k-points, 484-point k-mesh for the optics, 71 bands, k·p interpolation between the k-points): 38 s on 4 vCPUs (AMD EPYC)."]}}